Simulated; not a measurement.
{"material": "amorphous Al₀.₅Si₀.₅O₁.₀₇N₀.₄₆ on 4H-SiC", "family": "amorphous insulators on GaN and silicon carbide", "design": {"channel": "4H-SiC", "host": "Al", "guest": "Si", "share": 0.5, "nitrogen": 0.3}, "what": "one periodic stack of amorphous Al₀.₅Si₀.₅O₁.₀₇N₀.₄₆ and 4H-SiC(0001), with two interfaces", "formula": "Al24C120H24N26O57Si144", "method": "Quenched from the melt with the learned potential PET-MAD, and partly relaxed in r²SCAN with the channel's inner planes held. The barriers use this stack's line-up, HSE06 edges for the channel, and dielectric-dependent PBE0 edges for the vibrating glass. The channel is two mirrored halves, whose backs are capped with hydrogen and face each other across a gap.", "check_against_measurements": {"summary": "Barriers for holes were compared with 18 photoemission values from three groups, mostly of simple oxides on GaN. A change of insulator within one group's values was 0.63 eV off, against 1.03 eV for predicting no change, but among the metal oxides alone it was hardly better than predicting no change. Barriers for electrons failed the same check (1.6 eV off, no better than no change), and oxynitrides, the interface's own dipole and the other properties are unchecked.", "properties": {"barrier for holes": {"bar": "missed, with an error in a change of 0.63 eV, where 0.5 was allowed and predicting no change gives 1.03", "least_change_taken_as_resolved": "0.65 eV"}}, "failed": {"barrier for electrons": "an error in a change of 1.63 eV, against a bar of 0.50 and 1.60 for predicting no change"}}, "known_limit": "Against 12 measured cases on GaN and SiC, ten of this method's conduction edges were within about 0.8 eV, as often high as low. MgO's was about 3 eV too low, and that of an oxide of Al and Ti 1.5 eV too high. So a change in the barrier for electrons between insulators was no better than predicting none.", "caveats": ["By our own rule, a cell is partly crystallised if its cations' strongest Bragg peak is over half a perfect crystal's. Glassy ones have 0.15 to 0.4 of it, and some lie between.", "The hybrid's gaps of these glasses can miss those of real films by about 2 eV either way. Silica's is 9.9 eV against a measured 8.9 (Afanas'ev and Stesmans, 2000), and MgO's barriers on GaN are 2.3 eV for holes and 0.1 for electrons, against a measured 1.2 and 2.8 (Supardan and colleagues, 2019)."], "against_photoemission": "This very pair wasn't compared. In the check's Al₂O₃ on 4H-SiC, the insulator's conduction edge over the channel's valence edge is 0.82 eV below one group's measured value, and the barrier for holes is 0.71 eV above one group's measured value. In the check's Al₂Hf₂O₇ on 4H-SiC, the insulator's conduction edge over the channel's valence edge is 0.24 eV below one group's measured value, and the barrier for holes is 1.01 eV above one group's measured value. In the check's SiO₂ on 4H-SiC, the insulator's conduction edge over the channel's valence edge is 0.13 eV above one group's measured value, and the barrier for holes is 0.88 eV above one group's measured value. Nitrogen moves the valence edge, and this design may miss by another amount.", "quench_ps": 13.8, "partly_crystallised": false, "strongest_bragg_peak_of_the_cations": 0.337, "barriers_ev": {"electrons": 1.715, "holes": 1.563}, "r2scan_gap_at_one_k_point_ev": 1.781, "largest_force_left_ev_angstrom": 0.052, "structure_from_learned_potential": {"lattice_angstrom": [[9.228, 5.328, 0.0], [-9.228, 5.328, 0.0], [0.0, 0.0, 45.403]], "sites_fractional": [["Si", 0.9994, 0.5025, 0.6023], ["Si", 0.1704, 0.8391, 0.6033], ["Si", 0.9945, 1.0, 0.6022], ["Si", 0.1596, 0.3347, 0.6041], ["Si", 0.33, 0.6675, 0.6055], ["Si", 0.3252, 0.1633, 0.6039], ["Si", 0.493, 0.4975, 0.6068], ["Si", 0.6627, 0.831, 0.6036], ["Si", 0.5007, 0.0052, 0.6037], ["Si", 0.6628, 0.3357, 0.604], ["Si", 0.8365, 0.673, 0.6042], ["Si", 0.83, 0.1715, 0.604], ["C", 0.1656, 0.6692, 0.5899], ["C", 0.3337, 0.0032, 0.5892], ["C", 0.1618, 0.1688, 0.5901], ["C", 0.33, 0.5007, 0.5913], ["C", 0.4969, 0.8335, 0.5908], ["C", 0.4937, 0.3326, 0.5911], ["C", 0.6639, 0.6637, 0.5911], ["C", 0.828, 0.0013, 0.59], ["C", 0.6655, 0.1709, 0.5893], ["C", 0.8324, 0.5036, 0.5907], ["C", 0.001, 0.8362, 0.5892], ["C", 0.9966, 0.3353, 0.5889], ["Si", 0.1667, 0.6671, 0.5482], ["Si", 0.3336, 0.0008, 0.548], ["Si", 0.166, 0.1673, 0.5483], ["Si", 0.333, 0.5002, 0.549], ["Si", 0.4992, 0.8331, 0.5487], ["Si", 0.4985, 0.3331, 0.5489], ["Si", 0.6658, 0.6655, 0.5488], ["Si", 0.832, 0.0002, 0.5482], ["Si", 0.6665, 0.1674, 0.5481], ["Si", 0.8332, 0.5008, 0.5484], ["Si", 0.0002, 0.8335, 0.5479], ["Si", 0.9994, 0.3336, 0.5478], ["C", 0.1667, 0.5, 0.5344], ["C", 0.3333, 0.8333, 0.5344], ["C", 0.1667, 1.0, 0.5344], ["C", 0.3333, 0.3333, 0.5344], ["C", 0.5, 0.6667, 0.5344], ["C", 0.5, 0.1667, 0.5344], ["C", 0.6667, 0.5, 0.5344], ["C", 0.8333, 0.8333, 0.5344], ["C", 0.6667, 1.0, 0.5344], ["C", 0.8333, 0.3333, 0.5344], ["C", 0.0, 0.6667, 0.5344], ["C", 0.0, 0.1667, 0.5344], ["Si", 0.1667, 0.5, 0.4927], ["Si", 0.3333, 0.8333, 0.4927], ["Si", 0.1667, 1.0, 0.4927], ["Si", 0.3333, 0.3333, 0.4927], ["Si", 0.5, 0.6667, 0.4927], ["Si", 0.5, 0.1667, 0.4927], ["Si", 0.6667, 0.5, 0.4927], ["Si", 0.8333, 0.8333, 0.4927], ["Si", 0.6667, 1.0, 0.4927], ["Si", 0.8333, 0.3333, 0.4927], ["Si", 0.0, 0.6667, 0.4927], ["Si", 0.0, 0.1667, 0.4927], ["C", 0.1667, 0.6667, 0.4788], ["C", 0.3333, 0.0, 0.4788], ["C", 0.1667, 0.1667, 0.4788], ["C", 0.3333, 0.5, 0.4788], ["C", 0.5, 0.8333, 0.4788], ["C", 0.5, 0.3333, 0.4788], ["C", 0.6667, 0.6667, 0.4788], ["C", 0.8333, 0.0, 0.4788], ["C", 0.6667, 0.1667, 0.4788], ["C", 0.8333, 0.5, 0.4788], ["C", 0.0, 0.8333, 0.4788], ["C", 0.0, 0.3333, 0.4788], ["Si", 0.1667, 0.6667, 0.4372], ["Si", 0.3333, 0.0, 0.4372], ["Si", 0.1667, 0.1667, 0.4372], ["Si", 0.3333, 0.5, 0.4372], ["Si", 0.5, 0.8333, 0.4372], ["Si", 0.5, 0.3333, 0.4372], ["Si", 0.6667, 0.6667, 0.4372], ["Si", 0.8333, 0.0, 0.4372], ["Si", 0.6667, 0.1667, 0.4372], ["Si", 0.8333, 0.5, 0.4372], ["Si", 0.0, 0.8333, 0.4372], ["Si", 0.0, 0.3333, 0.4372], ["C", 1.0, 0.5, 0.4235], ["C", 0.1667, 0.8333, 0.4235], ["C", 0.0, 0.0, 0.4235], ["C", 0.1667, 0.3333, 0.4235], ["C", 0.3333, 0.6667, 0.4235], ["C", 0.3333, 0.1667, 0.4235], ["C", 0.5, 0.5, 0.4235], ["C", 0.6667, 0.8333, 0.4235], ["C", 0.5, 1.0, 0.4235], ["C", 0.6667, 0.3333, 0.4235], ["C", 0.8333, 0.6667, 0.4235], ["C", 0.8333, 0.1667, 0.4235], ["Si", 1.0, 0.5, 0.3818], ["Si", 0.1667, 0.8333, 0.3818], ["Si", 0.0, 0.0, 0.3818], ["Si", 0.1667, 0.3333, 0.3818], ["Si", 0.3333, 0.6667, 0.3818], ["Si", 0.3333, 0.1667, 0.3818], ["Si", 0.5, 0.5, 0.3818], ["Si", 0.6667, 0.8333, 0.3818], ["Si", 0.5, 1.0, 0.3818], ["Si", 0.6667, 0.3333, 0.3818], ["Si", 0.8333, 0.6667, 0.3818], ["Si", 0.8333, 0.1667, 0.3818], ["C", 0.1667, 0.6667, 0.3679], ["C", 0.3333, 0.0, 0.3679], ["C", 0.1667, 0.1667, 0.3679], ["C", 0.3333, 0.5, 0.3679], ["C", 0.5, 0.8333, 0.3679], ["C", 0.5, 0.3333, 0.3679], ["C", 0.6667, 0.6667, 0.3679], ["C", 0.8333, 0.0, 0.3679], ["C", 0.6667, 0.1667, 0.3679], ["C", 0.8333, 0.5, 0.3679], ["C", 0.0, 0.8333, 0.3679], ["C", 0.0, 0.3333, 0.3679], ["H", 0.1667, 0.6667, 0.3443], ["H", 0.3333, 0.0, 0.3443], ["H", 0.1667, 0.1667, 0.3443], ["H", 0.3333, 0.5, 0.3443], ["H", 0.5, 0.8333, 0.3443], ["H", 0.5, 0.3333, 0.3443], ["H", 0.6667, 0.6667, 0.3443], ["H", 0.8333, 0.0, 0.3443], ["H", 0.6667, 0.1667, 0.3443], ["H", 0.8333, 0.5, 0.3443], ["H", 0.0, 0.8333, 0.3443], ["H", 0.0, 0.3333, 0.3443], ["Si", 0.0078, 0.5017, 0.003], ["Si", 0.1706, 0.8368, 0.9992], ["Si", 0.9991, 0.9997, 0.0009], ["Si", 0.1678, 0.3354, 0.0012], ["Si", 0.3386, 0.6729, 0.0027], ["Si", 0.3356, 0.1715, 0.0011], ["Si", 0.5008, 0.504, 0.999], ["Si", 0.6663, 0.8309, 0.0009], ["Si", 0.5013, 0.0039, 0.9996], ["Si", 0.6696, 0.3373, 0.9985], ["Si", 0.8396, 0.6625, 0.9975], ["Si", 0.8303, 0.1625, 0.9977], ["C", 0.1719, 0.6724, 0.0152], ["C", 0.3366, 0.0043, 0.0139], ["C", 0.1684, 0.1689, 0.0143], ["C", 0.3358, 0.5032, 0.0146], ["C", 0.5042, 0.8389, 0.0141], ["C", 0.5033, 0.3382, 0.0128], ["C", 0.6713, 0.6661, 0.0125], ["C", 0.831, 0.9984, 0.0138], ["C", 0.6672, 0.1695, 0.0125], ["C", 0.8366, 0.4989, 0.0134], ["C", 0.001, 0.8311, 0.0131], ["C", 0.9982, 0.329, 0.0141], ["Si", 0.1677, 0.6682, 0.0562], ["Si", 0.3339, 0.0008, 0.0555], ["Si", 0.167, 0.1671, 0.0558], ["Si", 0.3339, 0.5004, 0.0559], ["Si", 0.5009, 0.8348, 0.0559], ["Si", 0.5007, 0.3344, 0.0552], ["Si", 0.6682, 0.6666, 0.055], ["Si", 0.8327, 0.9998, 0.0554], ["Si", 0.6668, 0.1675, 0.0549], ["Si", 0.8334, 0.4997, 0.0554], ["Si", 0.9997, 0.8321, 0.055], ["Si", 0.999, 0.3316, 0.0556], ["C", 0.1667, 0.5, 0.0692], ["C", 0.3333, 0.8333, 0.0692], ["C", 0.1667, 1.0, 0.0692], ["C", 0.3333, 0.3333, 0.0692], ["C", 0.5, 0.6667, 0.0692], ["C", 0.5, 0.1667, 0.0692], ["C", 0.6667, 0.5, 0.0692], ["C", 0.8333, 0.8333, 0.0692], ["C", 0.6667, 1.0, 0.0692], ["C", 0.8333, 0.3333, 0.0692], ["C", 0.0, 0.6667, 0.0692], ["C", 0.0, 0.1667, 0.0692], ["Si", 0.1667, 0.5, 0.1109], ["Si", 0.3333, 0.8333, 0.1109], ["Si", 0.1667, 1.0, 0.1109], ["Si", 0.3333, 0.3333, 0.1109], ["Si", 0.5, 0.6667, 0.1109], ["Si", 0.5, 0.1667, 0.1109], ["Si", 0.6667, 0.5, 0.1109], ["Si", 0.8333, 0.8333, 0.1109], ["Si", 0.6667, 1.0, 0.1109], ["Si", 0.8333, 0.3333, 0.1109], ["Si", 0.0, 0.6667, 0.1109], ["Si", 0.0, 0.1667, 0.1109], ["C", 0.1667, 0.6667, 0.1248], ["C", 0.3333, 0.0, 0.1248], ["C", 0.1667, 0.1667, 0.1248], ["C", 0.3333, 0.5, 0.1248], ["C", 0.5, 0.8333, 0.1248], ["C", 0.5, 0.3333, 0.1248], ["C", 0.6667, 0.6667, 0.1248], ["C", 0.8333, 0.0, 0.1248], ["C", 0.6667, 0.1667, 0.1248], ["C", 0.8333, 0.5, 0.1248], ["C", 0.0, 0.8333, 0.1248], ["C", 0.0, 0.3333, 0.1248], ["Si", 0.1667, 0.6667, 0.1664], ["Si", 0.3333, 0.0, 0.1664], ["Si", 0.1667, 0.1667, 0.1664], ["Si", 0.3333, 0.5, 0.1664], ["Si", 0.5, 0.8333, 0.1664], ["Si", 0.5, 0.3333, 0.1664], ["Si", 0.6667, 0.6667, 0.1664], ["Si", 0.8333, 0.0, 0.1664], ["Si", 0.6667, 0.1667, 0.1664], ["Si", 0.8333, 0.5, 0.1664], ["Si", 0.0, 0.8333, 0.1664], ["Si", 0.0, 0.3333, 0.1664], ["C", 1.0, 0.5, 0.1801], ["C", 0.1667, 0.8333, 0.1801], ["C", 0.0, 0.0, 0.1801], ["C", 0.1667, 0.3333, 0.1801], ["C", 0.3333, 0.6667, 0.1801], ["C", 0.3333, 0.1667, 0.1801], ["C", 0.5, 0.5, 0.1801], ["C", 0.6667, 0.8333, 0.1801], ["C", 0.5, 1.0, 0.1801], ["C", 0.6667, 0.3333, 0.1801], ["C", 0.8333, 0.6667, 0.1801], ["C", 0.8333, 0.1667, 0.1801], ["Si", 1.0, 0.5, 0.2218], ["Si", 0.1667, 0.8333, 0.2218], ["Si", 0.0, 0.0, 0.2218], ["Si", 0.1667, 0.3333, 0.2218], ["Si", 0.3333, 0.6667, 0.2218], ["Si", 0.3333, 0.1667, 0.2218], ["Si", 0.5, 0.5, 0.2218], ["Si", 0.6667, 0.8333, 0.2218], ["Si", 0.5, 1.0, 0.2218], ["Si", 0.6667, 0.3333, 0.2218], ["Si", 0.8333, 0.6667, 0.2218], ["Si", 0.8333, 0.1667, 0.2218], ["C", 0.1667, 0.6667, 0.2357], ["C", 0.3333, 0.0, 0.2357], ["C", 0.1667, 0.1667, 0.2357], ["C", 0.3333, 0.5, 0.2357], ["C", 0.5, 0.8333, 0.2357], ["C", 0.5, 0.3333, 0.2357], ["C", 0.6667, 0.6667, 0.2357], ["C", 0.8333, 0.0, 0.2357], ["C", 0.6667, 0.1667, 0.2357], ["C", 0.8333, 0.5, 0.2357], ["C", 0.0, 0.8333, 0.2357], ["C", 0.0, 0.3333, 0.2357], ["H", 0.1667, 0.6667, 0.2593], ["H", 0.3333, 0.0, 0.2593], ["H", 0.1667, 0.1667, 0.2593], ["H", 0.3333, 0.5, 0.2593], ["H", 0.5, 0.8333, 0.2593], ["H", 0.5, 0.3333, 0.2593], ["H", 0.6667, 0.6667, 0.2593], ["H", 0.8333, 0.0, 0.2593], ["H", 0.6667, 0.1667, 0.2593], ["H", 0.8333, 0.5, 0.2593], ["H", 0.0, 0.8333, 0.2593], ["H", 0.0, 0.3333, 0.2593], ["O", 0.0013, 0.6173, 0.7428], ["O", 0.0172, 0.7448, 0.795], ["O", 0.9352, 0.0231, 0.8626], ["Si", 0.6677, 0.2076, 0.7251], ["O", 0.9148, 0.4632, 0.9207], ["Si", 0.7851, 0.9152, 0.8793], ["N", 0.6515, 0.95, 0.8079], ["O", 0.1332, 0.3933, 0.7435], ["Si", 0.6583, 0.8216, 0.6748], ["O", 0.6835, 0.9952, 0.8792], ["Si", 0.4115, 0.1987, 0.7092], ["O", 0.3319, 0.1795, 0.964], ["N", 0.7148, 0.7435, 0.8665], ["O", 0.8777, 0.9171, 0.7997], ["O", 0.8432, 0.63, 0.9614], ["O", 0.2564, 0.047, 0.8647], ["O", 0.9805, 0.9821, 0.638], ["Si", 0.1818, 0.5131, 0.9534], ["N", 0.0011, 0.3664, 0.692], ["Si", 0.9304, 0.8453, 0.6604], ["Si", 0.0282, 0.6136, 0.7798], ["Si", 0.7542, 0.1312, 0.802], ["Al", 0.8431, 0.9936, 0.9466], ["Al", 0.109, 0.7865, 0.7224], ["O", 0.5508, 0.5655, 0.7401], ["O", 0.1883, 0.5317, 0.9187], ["N", 0.6646, 0.3286, 0.8558], ["Si", 0.2609, 0.4043, 0.858], ["Al", 0.5452, 0.7163, 0.7312], ["Al", 0.034, 0.4497, 0.8965], ["O", 0.6732, 0.2272, 0.6893], ["Si", 0.7088, 0.8439, 0.7913], ["O", 0.5138, 0.0219, 0.6389], ["N", 0.8213, 0.8465, 0.6885], ["N", 0.0278, 0.9009, 0.7412], ["Si", 0.6063, 0.3281, 0.8908], ["N", 0.9999, 0.0042, 0.9642], ["O", 0.1772, 0.3664, 0.9651], ["O", 0.3643, 0.0636, 0.6868], ["O", 0.8691, 0.1536, 0.7757], ["O", 0.1726, 0.0282, 0.9129], ["Al", 0.6622, 0.0956, 0.6623], ["O", 0.1303, 0.3326, 0.64], ["N", 0.6346, 0.1826, 0.9041], ["O", 0.2937, 0.1374, 0.6397], ["N", 0.3454, 0.6753, 0.9631], ["O", 0.663, 0.3466, 0.6393], ["Si", 0.9737, 0.9599, 0.7103], ["Al", 0.4794, 0.3423, 0.9433], ["O", 0.6624, 0.8162, 0.6395], ["O", 0.634, 0.9503, 0.6846], ["N", 0.5175, 0.0502, 0.8463], ["O", 0.6888, 0.0757, 0.7337], ["O", 0.4791, 0.4909, 0.6426], ["Si", 0.8262, 0.0637, 0.7447], ["O", 0.6479, 0.8133, 0.9632], ["O", 0.4995, 0.0026, 0.9616], ["O", 0.1792, 0.0714, 0.7844], ["Al", 0.5386, 0.5222, 0.7765], ["O", 0.4544, 0.7658, 0.85], ["O", 0.5274, 0.6711, 0.6906], ["Si", 0.5017, 0.6657, 0.9469], ["Al", 0.2781, 0.2502, 0.8032], ["N", 0.2646, 0.8948, 0.7488], ["Al", 0.1595, 0.0069, 0.9506], ["N", 0.8063, 0.1365, 0.9602], ["N", 0.1894, 0.8573, 0.9618], ["O", 0.4281, 0.494, 0.8524], ["O", 0.847, 0.2004, 0.8323], ["Al", 0.9629, 0.5063, 0.7092], ["O", 0.641, 0.4412, 0.7806], ["N", 0.4036, 0.7161, 0.7512], ["Si", 0.7986, 0.4945, 0.9375], ["Al", 0.4237, 0.4726, 0.6795], ["Si", 0.101, 0.3116, 0.7126], ["Al", 0.5134, 0.0012, 0.8854], ["Si", 0.5498, 0.2121, 0.8287], ["O", 0.0157, 0.5011, 0.6402], ["N", 0.7034, 0.5005, 0.9079], ["O", 0.3812, 0.8857, 0.8002], ["O", 0.9401, 0.2835, 0.8797], ["O", 0.4184, 0.2391, 0.8198], ["N", 0.1836, 0.8438, 0.6413], ["Si", 0.2129, 0.0208, 0.7515], ["Al", 0.336, 0.8471, 0.9438], ["O", 0.3419, 0.4152, 0.7835], ["N", 0.663, 0.3378, 0.9589], ["N", 0.973, 0.1164, 0.7212], ["N", 0.4951, 0.5112, 0.9605], ["N", 0.6528, 0.2128, 0.7977], ["Si", 0.2367, 0.9973, 0.6617], ["Al", 0.1694, 0.6778, 0.657], ["O", 0.2056, 0.2725, 0.8827], ["O", 0.8215, 0.9108, 0.9137], ["O", 0.5146, 0.1891, 0.7341], ["O", 0.3125, 0.6636, 0.6414], ["Al", 0.6664, 0.1678, 0.9436], ["N", 0.0821, 0.9271, 0.6847], ["Si", 0.4926, 0.9046, 0.8257], ["O", 0.8974, 0.4638, 0.7926], ["Al", 0.1713, 0.8878, 0.8873], ["O", 0.501, 0.3553, 0.6914], ["N", 0.436, 0.2761, 0.9049], ["O", 0.784, 0.3486, 0.7434], ["Al", 0.002, 0.8875, 0.7836], ["O", 0.4802, 0.6858, 0.9126], ["O", 0.7289, 0.8813, 0.7527], ["Al", 0.8103, 0.6633, 0.8839], ["Si", 0.991, 0.3369, 0.6552], ["Si", 0.7388, 0.3713, 0.7781], ["O", 0.2039, 0.5179, 0.868], ["O", 0.9986, 0.7396, 0.8854], ["Al", 0.7491, 0.2043, 0.8672], ["O", 0.0446, 0.5156, 0.9678], ["N", 0.187, 0.6245, 0.7846], ["O", 0.2755, 0.1642, 0.7305], ["O", 0.8568, 0.6962, 0.6408], ["Al", 0.9891, 0.192, 0.8509], ["Al", 0.2668, 0.5264, 0.7655], ["Al", 0.5641, 0.6666, 0.841], ["O", 0.162, 0.2903, 0.8306], ["N", 0.3353, 0.8496, 0.9015], ["Al", 0.6771, 0.3932, 0.6754], ["O", 0.2533, 0.359, 0.6955], ["Al", 0.3524, 0.6862, 0.8867], ["Si", 0.3184, 0.7902, 0.7697], ["N", 0.5986, 0.6749, 0.8018], ["Si", 0.2737, 0.1644, 0.8894], ["O", 0.1249, 0.675, 0.6944], ["O", 0.8261, 0.5215, 0.6925], ["N", 0.8362, 0.1938, 0.6419]]}, "structure_after_r2scan": {"lattice_angstrom": [[9.228, 5.328, 0.0], [-9.228, 5.328, 0.0], [0.0, 0.0, 45.403]], "sites_fractional": [["Si", 0.999, 0.4997, 0.6022], ["Si", 0.1702, 0.8368, 0.6031], ["Si", 0.9936, 0.9978, 0.6017], ["Si", 0.1598, 0.3323, 0.6037], ["Si", 0.33, 0.6656, 0.6053], ["Si", 0.3251, 0.161, 0.6037], ["Si", 0.4927, 0.4953, 0.6065], ["Si", 0.6624, 0.8284, 0.6035], ["Si", 0.5012, 0.0034, 0.6034], ["Si", 0.6625, 0.3339, 0.6039], ["Si", 0.8363, 0.6711, 0.6038], ["Si", 0.8299, 0.1691, 0.6035], ["C", 0.1649, 0.6668, 0.5898], ["C", 0.334, 0.0014, 0.5891], ["C", 0.1619, 0.1667, 0.59], ["C", 0.33, 0.499, 0.5911], ["C", 0.4971, 0.8318, 0.5907], ["C", 0.4936, 0.3308, 0.5911], ["C", 0.6637, 0.6619, 0.591], ["C", 0.8271, 0.999, 0.5898], ["C", 0.6656, 0.1696, 0.5891], ["C", 0.8324, 0.5017, 0.5907], ["C", 0.0011, 0.8346, 0.5889], ["C", 0.9968, 0.3336, 0.5887], ["Si", 0.1665, 0.6667, 0.5482], ["Si", 0.3337, 0.0005, 0.548], ["Si", 0.1661, 0.167, 0.5482], ["Si", 0.333, 0.4999, 0.549], ["Si", 0.4993, 0.8327, 0.5487], ["Si", 0.4984, 0.3326, 0.5489], ["Si", 0.6657, 0.6651, 0.5488], ["Si", 0.8316, 0.9998, 0.5482], ["Si", 0.6665, 0.1672, 0.5481], ["Si", 0.8332, 0.5004, 0.5484], ["Si", 0.0003, 0.8333, 0.5479], ["Si", 0.9993, 0.3332, 0.5478], ["C", 0.1667, 0.5, 0.5344], ["C", 0.3333, 0.8333, 0.5344], ["C", 0.1667, 1.0, 0.5344], ["C", 0.3333, 0.3333, 0.5344], ["C", 0.5, 0.6667, 0.5344], ["C", 0.5, 0.1667, 0.5344], ["C", 0.6667, 0.5, 0.5344], ["C", 0.8333, 0.8333, 0.5344], ["C", 0.6667, 1.0, 0.5344], ["C", 0.8333, 0.3333, 0.5344], ["C", 0.0, 0.6667, 0.5344], ["C", 0.0, 0.1667, 0.5344], ["Si", 0.1667, 0.5, 0.4927], ["Si", 0.3333, 0.8333, 0.4927], ["Si", 0.1667, 1.0, 0.4927], ["Si", 0.3333, 0.3333, 0.4927], ["Si", 0.5, 0.6667, 0.4927], ["Si", 0.5, 0.1667, 0.4927], ["Si", 0.6667, 0.5, 0.4927], ["Si", 0.8333, 0.8333, 0.4927], ["Si", 0.6667, 1.0, 0.4927], ["Si", 0.8333, 0.3333, 0.4927], ["Si", 0.0, 0.6667, 0.4927], ["Si", 0.0, 0.1667, 0.4927], ["C", 0.1667, 0.6667, 0.4788], ["C", 0.3333, 0.0, 0.4788], ["C", 0.1667, 0.1667, 0.4788], ["C", 0.3333, 0.5, 0.4788], ["C", 0.5, 0.8333, 0.4788], ["C", 0.5, 0.3333, 0.4788], ["C", 0.6667, 0.6667, 0.4788], ["C", 0.8333, 0.0, 0.4788], ["C", 0.6667, 0.1667, 0.4788], ["C", 0.8333, 0.5, 0.4788], ["C", 0.0, 0.8333, 0.4788], ["C", 0.0, 0.3333, 0.4788], ["Si", 0.1667, 0.6667, 0.4372], ["Si", 0.3333, 0.0, 0.4372], ["Si", 0.1667, 0.1667, 0.4372], ["Si", 0.3333, 0.5, 0.4372], ["Si", 0.5, 0.8333, 0.4372], ["Si", 0.5, 0.3333, 0.4372], ["Si", 0.6667, 0.6667, 0.4372], ["Si", 0.8333, 0.0, 0.4372], ["Si", 0.6667, 0.1667, 0.4372], ["Si", 0.8333, 0.5, 0.4372], ["Si", 0.0, 0.8333, 0.4372], ["Si", 0.0, 0.3333, 0.4372], ["C", 1.0, 0.5, 0.4235], ["C", 0.1667, 0.8333, 0.4235], ["C", 0.0, 0.0, 0.4235], ["C", 0.1667, 0.3333, 0.4235], ["C", 0.3333, 0.6667, 0.4235], ["C", 0.3333, 0.1667, 0.4235], ["C", 0.5, 0.5, 0.4235], ["C", 0.6667, 0.8333, 0.4235], ["C", 0.5, 1.0, 0.4235], ["C", 0.6667, 0.3333, 0.4235], ["C", 0.8333, 0.6667, 0.4235], ["C", 0.8333, 0.1667, 0.4235], ["Si", 1.0, 0.5, 0.3818], ["Si", 0.1667, 0.8333, 0.3818], ["Si", 0.0, 0.0, 0.3818], ["Si", 0.1667, 0.3333, 0.3818], ["Si", 0.3333, 0.6667, 0.3818], ["Si", 0.3333, 0.1667, 0.3818], ["Si", 0.5, 0.5, 0.3818], ["Si", 0.6667, 0.8333, 0.3818], ["Si", 0.5, 1.0, 0.3818], ["Si", 0.6667, 0.3333, 0.3818], ["Si", 0.8333, 0.6667, 0.3818], ["Si", 0.8333, 0.1667, 0.3818], ["C", 0.1667, 0.6667, 0.3679], ["C", 0.3333, 0.0, 0.3679], ["C", 0.1667, 0.1667, 0.3679], ["C", 0.3333, 0.5, 0.3679], ["C", 0.5, 0.8333, 0.3679], ["C", 0.5, 0.3333, 0.3679], ["C", 0.6667, 0.6667, 0.3679], ["C", 0.8333, 0.0, 0.3679], ["C", 0.6667, 0.1667, 0.3679], ["C", 0.8333, 0.5, 0.3679], ["C", 0.0, 0.8333, 0.3679], ["C", 0.0, 0.3333, 0.3679], ["H", 0.1667, 0.6667, 0.3443], ["H", 0.3333, 0.0, 0.3443], ["H", 0.1667, 0.1667, 0.3443], ["H", 0.3333, 0.5, 0.3443], ["H", 0.5, 0.8333, 0.3443], ["H", 0.5, 0.3333, 0.3443], ["H", 0.6667, 0.6667, 0.3443], ["H", 0.8333, 0.0, 0.3443], ["H", 0.6667, 0.1667, 0.3443], ["H", 0.8333, 0.5, 0.3443], ["H", 0.0, 0.8333, 0.3443], ["H", 0.0, 0.3333, 0.3443], ["Si", 0.008, 0.5004, 0.0027], ["Si", 0.1707, 0.8349, 0.9989], ["Si", 0.9995, 0.9984, 0.0006], ["Si", 0.1679, 0.3341, 0.001], ["Si", 0.3381, 0.6702, 0.0025], ["Si", 0.3357, 0.1697, 0.0009], ["Si", 0.5009, 0.5015, 0.9988], ["Si", 0.6662, 0.8287, 0.0006], ["Si", 0.5012, 0.0016, 0.9995], ["Si", 0.6695, 0.3345, 0.9984], ["Si", 0.8397, 0.6603, 0.9972], ["Si", 0.8309, 0.1605, 0.9973], ["C", 0.1718, 0.6706, 0.0151], ["C", 0.3367, 0.0027, 0.0138], ["C", 0.1688, 0.1679, 0.0142], ["C", 0.3362, 0.5013, 0.0146], ["C", 0.5039, 0.8367, 0.014], ["C", 0.5035, 0.3361, 0.0128], ["C", 0.6715, 0.6645, 0.0124], ["C", 0.8314, 0.9967, 0.0136], ["C", 0.6675, 0.1674, 0.0124], ["C", 0.8368, 0.4972, 0.0133], ["C", 0.0009, 0.8296, 0.013], ["C", 0.9984, 0.3279, 0.014], ["Si", 0.1677, 0.668, 0.0561], ["Si", 0.3339, 0.0005, 0.0554], ["Si", 0.167, 0.167, 0.0556], ["Si", 0.3338, 0.5, 0.0558], ["Si", 0.5008, 0.8344, 0.0558], ["Si", 0.5007, 0.3339, 0.0551], ["Si", 0.6683, 0.6664, 0.0548], ["Si", 0.8327, 0.9993, 0.0553], ["Si", 0.6668, 0.167, 0.0548], ["Si", 0.8335, 0.4994, 0.0552], ["Si", 0.9996, 0.8317, 0.0548], ["Si", 0.9988, 0.3312, 0.0554], ["C", 0.1667, 0.5, 0.0692], ["C", 0.3333, 0.8333, 0.0692], ["C", 0.1667, 1.0, 0.0692], ["C", 0.3333, 0.3333, 0.0692], ["C", 0.5, 0.6667, 0.0692], ["C", 0.5, 0.1667, 0.0692], ["C", 0.6667, 0.5, 0.0692], ["C", 0.8333, 0.8333, 0.0692], ["C", 0.6667, 1.0, 0.0692], ["C", 0.8333, 0.3333, 0.0692], ["C", 0.0, 0.6667, 0.0692], ["C", 0.0, 0.1667, 0.0692], ["Si", 0.1667, 0.5, 0.1109], ["Si", 0.3333, 0.8333, 0.1109], ["Si", 0.1667, 1.0, 0.1109], ["Si", 0.3333, 0.3333, 0.1109], ["Si", 0.5, 0.6667, 0.1109], ["Si", 0.5, 0.1667, 0.1109], ["Si", 0.6667, 0.5, 0.1109], ["Si", 0.8333, 0.8333, 0.1109], ["Si", 0.6667, 1.0, 0.1109], ["Si", 0.8333, 0.3333, 0.1109], ["Si", 0.0, 0.6667, 0.1109], ["Si", 0.0, 0.1667, 0.1109], ["C", 0.1667, 0.6667, 0.1248], ["C", 0.3333, 0.0, 0.1248], ["C", 0.1667, 0.1667, 0.1248], ["C", 0.3333, 0.5, 0.1248], ["C", 0.5, 0.8333, 0.1248], ["C", 0.5, 0.3333, 0.1248], ["C", 0.6667, 0.6667, 0.1248], ["C", 0.8333, 0.0, 0.1248], ["C", 0.6667, 0.1667, 0.1248], ["C", 0.8333, 0.5, 0.1248], ["C", 0.0, 0.8333, 0.1248], ["C", 0.0, 0.3333, 0.1248], ["Si", 0.1667, 0.6667, 0.1664], ["Si", 0.3333, 0.0, 0.1664], ["Si", 0.1667, 0.1667, 0.1664], ["Si", 0.3333, 0.5, 0.1664], ["Si", 0.5, 0.8333, 0.1664], ["Si", 0.5, 0.3333, 0.1664], ["Si", 0.6667, 0.6667, 0.1664], ["Si", 0.8333, 0.0, 0.1664], ["Si", 0.6667, 0.1667, 0.1664], ["Si", 0.8333, 0.5, 0.1664], ["Si", 0.0, 0.8333, 0.1664], ["Si", 0.0, 0.3333, 0.1664], ["C", 1.0, 0.5, 0.1801], ["C", 0.1667, 0.8333, 0.1801], ["C", 0.0, 0.0, 0.1801], ["C", 0.1667, 0.3333, 0.1801], ["C", 0.3333, 0.6667, 0.1801], ["C", 0.3333, 0.1667, 0.1801], ["C", 0.5, 0.5, 0.1801], ["C", 0.6667, 0.8333, 0.1801], ["C", 0.5, 1.0, 0.1801], ["C", 0.6667, 0.3333, 0.1801], ["C", 0.8333, 0.6667, 0.1801], ["C", 0.8333, 0.1667, 0.1801], ["Si", 1.0, 0.5, 0.2218], ["Si", 0.1667, 0.8333, 0.2218], ["Si", 0.0, 0.0, 0.2218], ["Si", 0.1667, 0.3333, 0.2218], ["Si", 0.3333, 0.6667, 0.2218], ["Si", 0.3333, 0.1667, 0.2218], ["Si", 0.5, 0.5, 0.2218], ["Si", 0.6667, 0.8333, 0.2218], ["Si", 0.5, 1.0, 0.2218], ["Si", 0.6667, 0.3333, 0.2218], ["Si", 0.8333, 0.6667, 0.2218], ["Si", 0.8333, 0.1667, 0.2218], ["C", 0.1667, 0.6667, 0.2357], ["C", 0.3333, 0.0, 0.2357], ["C", 0.1667, 0.1667, 0.2357], ["C", 0.3333, 0.5, 0.2357], ["C", 0.5, 0.8333, 0.2357], ["C", 0.5, 0.3333, 0.2357], ["C", 0.6667, 0.6667, 0.2357], ["C", 0.8333, 0.0, 0.2357], ["C", 0.6667, 0.1667, 0.2357], ["C", 0.8333, 0.5, 0.2357], ["C", 0.0, 0.8333, 0.2357], ["C", 0.0, 0.3333, 0.2357], ["H", 0.1667, 0.6667, 0.2593], ["H", 0.3333, 0.0, 0.2593], ["H", 0.1667, 0.1667, 0.2593], ["H", 0.3333, 0.5, 0.2593], ["H", 0.5, 0.8333, 0.2593], ["H", 0.5, 0.3333, 0.2593], ["H", 0.6667, 0.6667, 0.2593], ["H", 0.8333, 0.0, 0.2593], ["H", 0.6667, 0.1667, 0.2593], ["H", 0.8333, 0.5, 0.2593], ["H", 0.0, 0.8333, 0.2593], ["H", 0.0, 0.3333, 0.2593], ["O", 0.0033, 0.6013, 0.7432], ["O", 0.0149, 0.7295, 0.7943], ["O", 0.9377, 0.0144, 0.863], ["Si", 0.6682, 0.1974, 0.725], ["O", 0.9124, 0.4522, 0.9208], ["Si", 0.7869, 0.9063, 0.8795], ["N", 0.6523, 0.9371, 0.8079], ["O", 0.1319, 0.3812, 0.7437], ["Si", 0.6577, 0.8139, 0.6747], ["O", 0.6851, 0.9856, 0.8793], ["Si", 0.4121, 0.19, 0.7089], ["O", 0.332, 0.1767, 0.9637], ["N", 0.7182, 0.7356, 0.8664], ["O", 0.8786, 0.9047, 0.7987], ["O", 0.8435, 0.6254, 0.961], ["O", 0.2588, 0.039, 0.8647], ["O", 0.9755, 0.9788, 0.6373], ["Si", 0.1817, 0.5107, 0.9531], ["N", 0.0027, 0.3582, 0.6918], ["Si", 0.9305, 0.8437, 0.6596], ["Si", 0.0288, 0.5978, 0.7803], ["Si", 0.7544, 0.1181, 0.8021], ["Al", 0.8455, 0.9913, 0.9462], ["Al", 0.1106, 0.7714, 0.7241], ["O", 0.5567, 0.555, 0.7403], ["O", 0.1867, 0.528, 0.9184], ["N", 0.6654, 0.3188, 0.8556], ["Si", 0.2631, 0.3946, 0.8581], ["Al", 0.5477, 0.7042, 0.7316], ["Al", 0.0327, 0.4413, 0.8963], ["O", 0.6734, 0.2189, 0.6893], ["Si", 0.7089, 0.8307, 0.7913], ["O", 0.516, 0.0189, 0.6386], ["N", 0.8211, 0.8392, 0.6881], ["N", 0.0314, 0.889, 0.7404], ["Si", 0.6077, 0.3191, 0.8906], ["N", 0.0018, 0.0027, 0.9639], ["O", 0.1761, 0.3638, 0.9648], ["O", 0.3648, 0.0564, 0.6864], ["O", 0.8684, 0.1409, 0.7757], ["O", 0.1739, 0.0203, 0.9128], ["Al", 0.6634, 0.0888, 0.6621], ["O", 0.1306, 0.3278, 0.6396], ["N", 0.6345, 0.1735, 0.9039], ["O", 0.2933, 0.1328, 0.6394], ["N", 0.3457, 0.6714, 0.9628], ["O", 0.663, 0.3443, 0.6392], ["Si", 0.9755, 0.9503, 0.7099], ["Al", 0.4817, 0.3394, 0.9428], ["O", 0.6612, 0.8104, 0.6394], ["O", 0.6335, 0.9431, 0.6842], ["N", 0.5207, 0.0398, 0.8462], ["O", 0.69, 0.0658, 0.7335], ["O", 0.4777, 0.4859, 0.6424], ["Si", 0.8261, 0.0518, 0.7446], ["O", 0.6459, 0.809, 0.9629], ["O", 0.4991, 0.9992, 0.9615], ["O", 0.1802, 0.0593, 0.7841], ["Al", 0.5403, 0.5094, 0.7767], ["O", 0.4551, 0.7545, 0.8503], ["O", 0.5284, 0.6627, 0.6909], ["Si", 0.5017, 0.6606, 0.9468], ["Al", 0.2787, 0.2374, 0.803], ["N", 0.2677, 0.8832, 0.7491], ["Al", 0.1609, 0.0042, 0.9504], ["N", 0.8061, 0.1318, 0.96], ["N", 0.1898, 0.8543, 0.9616], ["O", 0.4303, 0.4826, 0.8525], ["O", 0.8471, 0.1871, 0.8324], ["Al", 0.9633, 0.496, 0.709], ["O", 0.6436, 0.4299, 0.7811], ["N", 0.4025, 0.7015, 0.7509], ["Si", 0.7983, 0.4878, 0.9375], ["Al", 0.4235, 0.4643, 0.6793], ["Si", 0.1008, 0.3013, 0.7126], ["Al", 0.515, 0.9916, 0.8854], ["Si", 0.551, 0.2006, 0.8286], ["O", 0.0168, 0.4969, 0.6402], ["N", 0.7038, 0.4927, 0.9077], ["O", 0.3816, 0.8709, 0.8006], ["O", 0.941, 0.2756, 0.8794], ["O", 0.4191, 0.2264, 0.8194], ["N", 0.1843, 0.8398, 0.641], ["Si", 0.2161, 0.0096, 0.7514], ["Al", 0.3359, 0.8435, 0.9436], ["O", 0.3427, 0.4016, 0.7831], ["N", 0.6627, 0.3331, 0.9588], ["N", 0.9729, 0.1055, 0.7213], ["N", 0.496, 0.507, 0.9602], ["N", 0.6523, 0.1991, 0.7976], ["Si", 0.2369, 0.9928, 0.6613], ["Al", 0.1701, 0.6744, 0.6569], ["O", 0.2062, 0.263, 0.8829], ["O", 0.8227, 0.9025, 0.914], ["O", 0.5147, 0.1786, 0.7338], ["O", 0.3126, 0.661, 0.6411], ["Al", 0.6666, 0.1629, 0.9434], ["N", 0.0822, 0.9288, 0.6831], ["Si", 0.4945, 0.8929, 0.8259], ["O", 0.8985, 0.4481, 0.7931], ["Al", 0.1739, 0.8797, 0.8873], ["O", 0.5006, 0.3464, 0.6911], ["N", 0.4378, 0.2688, 0.9048], ["O", 0.7835, 0.3369, 0.7437], ["Al", 0.0026, 0.8736, 0.783], ["O", 0.4798, 0.6776, 0.9125], ["O", 0.7265, 0.8682, 0.7524], ["Al", 0.8132, 0.6564, 0.884], ["Si", 0.9919, 0.3316, 0.6549], ["Si", 0.7399, 0.3585, 0.7785], ["O", 0.2055, 0.508, 0.8679], ["O", 0.0014, 0.7305, 0.885], ["Al", 0.7491, 0.1934, 0.8669], ["O", 0.0456, 0.5149, 0.9675], ["N", 0.1887, 0.6117, 0.7849], ["O", 0.2761, 0.1532, 0.7305], ["O", 0.8585, 0.694, 0.6403], ["Al", 0.9905, 0.1828, 0.851], ["Al", 0.2668, 0.5129, 0.7656], ["Al", 0.5659, 0.6559, 0.8412], ["O", 0.1635, 0.2801, 0.8307], ["N", 0.3352, 0.8423, 0.9013], ["Al", 0.6772, 0.3847, 0.6754], ["O", 0.2533, 0.3502, 0.6953], ["Al", 0.352, 0.6773, 0.8866], ["Si", 0.3204, 0.7769, 0.7699], ["N", 0.5987, 0.6622, 0.8019], ["Si", 0.2755, 0.156, 0.8895], ["O", 0.1233, 0.6685, 0.6943], ["O", 0.8265, 0.5113, 0.6926], ["N", 0.8362, 0.1906, 0.6415]]}, "definitions": "The barrier for holes is the channel's valence edge less the insulator's, and that for electrons is the insulator's conduction edge less the channel's. By our own rule, the glass's valence edge passes over one filled level for every 20 anions, which in oxides usually puts it 0.2 to 0.7 eV under the highest, and with nitrogen can put it further. Its conduction edge passes over up to as many empty levels that are spread over fewer than ten atoms.", "run_times": ["r²SCAN and HSE06 on the channel's crystal (8 atoms): 8 s on 16 vCPUs (Intel Xeon).", "melt, quench and vibrations of the glass with PET-MAD, 6 runs (126 atoms): 1,967 to 2,327 s each on 4 vCPUs (Intel Xeon).", "r²SCAN relaxation of the glass in the DFT code, 6 runs (126 atoms): 115 to 253 s each on 16 vCPUs (AMD EPYC, Intel Xeon).", "levels of the glass in the DFT code, once with HSE06 and twice with dielectric-dependent PBE0, 6 runs (126 atoms): 173 to 290 s each on 16 vCPUs (AMD EPYC, Intel Xeon).", "melt and quench of the insulator on the channel with PET-MAD, 10 runs (299 atoms): 778 to 2,802 s each on 16 vCPUs (AMD EPYC, Intel Xeon).", "r²SCAN relaxation of the stack in the DFT code, 10 runs (395 atoms): 157 to 637 s each on 16 vCPUs (AMD EPYC, Intel Xeon)."]}